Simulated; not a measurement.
{"formula": "Am2BrF4", "space_group": "R-3m", "property": "relaxed structure and formation energy", "method": {"name": "r²SCAN", "program": "dft", "known_error": "On compounds of Pa to Cm in our tests, with or without rVV10, it missed over 50 measured formation enthalpies by 0.07 to 0.08 eV per atom and 147 volumes by 2.2% on average."}, "notes": ["DFT took every step of the relaxation. No distortion of lower symmetry was looked for, except any that an order of spins or orbitals brings, so the crystal may be unstable against one.", "The values with spin–orbit coupling rest on a further run, with no atom moved and the spins started along c. All the others leave it out. With Pa to Cm we haven't tested the coupling's effect on the formation energy against measurement, and it can differ much between functionals and between programs.", "The hull is built from a list of measured and predicted phases of these elements, in the same method. Most of those were relaxed by a learned potential and then loosely by DFT, which in a few left the potential's cell as it was.", "In our tests the cohesive energies of Th to Cm missed by up to 1 eV per atom.", "The density takes Am's mass number as 243.", "The states at the Fermi level are averaged over about 0.1 eV.", "A label such as F1 counts that element's sites, in the structure's order.", "Our list of phases has no other structure of this formula, so none was compared.", "Nearly all the compounds of Am from which the hull is built are copies of like elements' compounds, so a missing competing phase is likelier than usual.", "A partly filled 5f shell has several states in r²SCAN, and a calculation can end in one that is up to 0.1 eV per atom above the lowest, with another gap and another ranking of the magnetic orders. In our tests, r²SCAN's volumes for metals with moments on americium ran from 4 to 15% too large. In our tests against measurement, r²SCAN bound trivalent americium too weakly, by about 0.8 eV for each Am atom, and tetravalent by 0.4. So it can make americium divalent where it really isn't.", "The moments on americium are the spins alone, without the orbital moment. In trivalent americium, the usual kind, the orbital moment cancels the spin, so americium may really have no moment.", "Americium has no stable isotope, so this crystal is radioactive.", "DFT can miss strong correlation in the 5f bands of americium, so the real states at the Fermi level may be quite different.", "Without a U, r²SCAN can turn an insulating oxide or halide with moments into a metal.", "r²SCAN can give a metal moments that are too large, or that the real one lacks, and can choose the wrong order."], "caution": "Some of these results are doubtful; see the notes after them.", "structure": {"cell": {"a": 4.16, "c": 24.226}, "sites": [["Am", "6c", 0, 0, 0.2371], ["Br", "3a", 0, 0, 0], ["F", "6c", 0, 0, 0.1379], ["F", "6c", 0, 0, 0.4253]], "relaxed_in": "r²SCAN", "before_relaxation": {"source": "a guess, made by putting other elements into another crystal's structure, with its cell estimated from like compounds, by learned potentials and a fit to DFT's volumes", "left_out_as_compressed": true, "compared_with": "the relaxed cell, which is over 3% larger"}}, "values": {"formation_energy_eV_per_atom": -3.652, "energy_above_hull_meV_per_atom": 0, "cohesive_energy_eV_per_atom": 5.0, "band_gap_eV": 0.0, "states_at_fermi_level_per_eV_per_atom": 1.13, "unenhanced_sommerfeld_coefficient_mJ_per_K2_per_mol_of_atoms": 2.67, "density_g_per_cm3": 8.81, "volume_Å3_per_atom": 17.29, "magnetic_order": "ferromagnetic", "kind_of_order_is_decided_in_this_method": false, "net_moment_μB_per_formula_unit": 13.0, "formation_energy_with_spin_orbit_eV_per_atom": -3.645, "band_gap_with_spin_orbit_eV": 0.0, "states_at_fermi_level_with_spin_orbit_per_eV_per_atom": 1.19, "dimensions_of_bonding": 3, "is_polar": false, "nearest_neighbours_Å": {"Am–F": 2.4, "Br–F": 3.28}, "neighbours": {"Am": "7 F (4 at 2.40 and 3 at 2.61 Å) and 3 Br at 3.35 Å", "Br": "8 F (6 at 3.28 and 2 at 3.34 Å) and 6 Am at 3.35 Å", "F1": "4 Am (1 at 2.40 and 3 at 2.61 Å)", "F2": "3 Am at 2.40 Å"}, "lowest_mixture_of_other_formulas": [{"formula": "Am2F5", "space_group": "Ibam", "share_of_atoms": 0.714, "formation_energy_eV_per_atom": -4.01, "structure_is_by_analogy": true}, {"formula": "Am3Br7", "space_group": "P6_3mc", "share_of_atoms": 0.204, "formation_energy_eV_per_atom": -2.046, "structure_is_by_analogy": true}, {"formula": "AmF3", "space_group": "P6_3cm", "share_of_atoms": 0.082, "formation_energy_eV_per_atom": -4.032, "structure_is_by_analogy": true}], "energy_above_that_mixture_meV_per_atom": -41}, "notes_on_the_results": {"notes": ["Through its 3 Br and 7 F, Am shares faces with 6 Am, edges with 6 Am, and corners with 3 Am.", "The formation energy is relative to distorted double hcp Am (antiferromagnetic in r²SCAN, unlike the real metal), solid Br₂ and F₂ molecules.", "The relaxed crystal is itself among the listed phases, one built by analogy with a form of Pu₂BrF₄.", "The magnetic order is undecided, since the lowest states are too close to rank with confidence."]}, "run_times": {"relaxation_and_ground_state": ["r²SCAN single point, 11 runs (spin-polarised): from 18 s (7 atoms, 100 k-points) to 67 s (7 atoms, 722 k-points) on 4 vCPUs (Intel Xeon), summing to 7.2 min.", "r²SCAN single point, 5 runs (14 atoms, spin-polarised): from 15 s (361 k-points) to 31 s (128 k-points, light settings) on 16 vCPUs (Intel Xeon), summing to 1.7 min.", "r²SCAN relaxation (7 atoms, 392 k-points, spin-polarised, 8 steps): 79 s on 16 vCPUs (Intel Xeon).", "r²SCAN single point with band energies (7 atoms, 722 k-points, bands at 213 k-points, spin-polarised): 32 s on 16 vCPUs (Intel Xeon).", "r²SCAN single point with band energies (7 atoms, 722 k-points, bands at 6 k-points, spin-polarised): 72 s on 4 vCPUs (Intel Xeon).", "r²SCAN single point with density of states (7 atoms, 196 k-points, 1,568-point k-mesh for the density of states, spin-polarised): 8 s on 16 vCPUs (AMD EPYC).", "r²SCAN+SOC single point with density of states (7 atoms, 196 k-points, 1,568-point k-mesh for the density of states): 68 s on 16 vCPUs (Intel Xeon).", "Together these used 1.8 vCPU-hours."]}}